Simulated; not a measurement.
{"formula": "C2H10N2O12S4Zn3", "space_group": "C2/c", "property": "electric field gradients and quadrupole couplings", "method": {"name": "r²SCAN+rVV10", "program": "dft", "known_error": "In our tests on 74 crystals, 83 quadrupole couplings of various elements lay typically 10% from the measured ones, and within 25% four times in five, though small ones can be far off."}, "notes": ["The gradients are for atoms at rest. Vzz is the tensor's principal value of largest size. A coupling is the size of eQVzz/h, for the isotope's tabulated quadrupole moment Q (Stone, IAEA, INDC(NDS)-0833, 2021). A site's number counts its element's sites in the structure's order.", "Our tests had no ²H, and no ¹⁴N in a molecule. Where water or a CH₃, NH₃ or NH₄ group turns, a measured coupling is an average, and can be far smaller.", "The remaining notes are on the crystal's structure and ground state.", "The gap in r²SCAN+rVV10 is typically 20 to 30% too narrow, by our tests."], "values": {"sites": {"N": {"Vzz_1e21_V_per_m2": 2.27, "asymmetry": 0.14, "Vzz_axis": "towards a neighbouring C", "isotope": "14N", "quadrupole_coupling_size_MHz": 1.12, "highest_NQR_line_MHz": 0.881}, "H1": {"Vzz_1e21_V_per_m2": 2.87, "asymmetry": 0.04, "isotope": "2H", "quadrupole_coupling_size_MHz": 0.198, "highest_NQR_line_MHz": 0.151}, "H2": {"Vzz_1e21_V_per_m2": 2.88, "asymmetry": 0.01, "isotope": "2H", "quadrupole_coupling_size_MHz": 0.199, "highest_NQR_line_MHz": 0.15}, "H3": {"Vzz_1e21_V_per_m2": 2.68, "asymmetry": 0.09, "isotope": "2H", "quadrupole_coupling_size_MHz": 0.185, "highest_NQR_line_MHz": 0.143}, "H4": {"Vzz_1e21_V_per_m2": 2.67, "asymmetry": 0.08, "isotope": "2H", "quadrupole_coupling_size_MHz": 0.184, "highest_NQR_line_MHz": 0.142}, "H5": {"Vzz_1e21_V_per_m2": 2.65, "asymmetry": 0.04, "isotope": "2H", "quadrupole_coupling_size_MHz": 0.183, "highest_NQR_line_MHz": 0.139}, "Zn1": {"Vzz_1e21_V_per_m2": 3.09, "asymmetry": 0.3, "isotope": "67Zn", "quadrupole_coupling_size_MHz": 9.1, "highest_NQR_line_MHz": 2.68}, "Zn2": {"Vzz_1e21_V_per_m2": 2.23, "asymmetry": 0.7, "isotope": "67Zn", "quadrupole_coupling_size_MHz": 6.57, "highest_NQR_line_MHz": 1.83}, "C": {"Vzz_1e21_V_per_m2": 3.75, "asymmetry": 0.38}, "S1": {"Vzz_1e21_V_per_m2": -20.9, "asymmetry": 0.06, "isotope": "33S", "quadrupole_coupling_size_MHz": 35.1, "highest_NQR_line_MHz": 17.6}, "S2": {"Vzz_1e21_V_per_m2": -21.9, "asymmetry": 0.05, "isotope": "33S", "quadrupole_coupling_size_MHz": 36.7, "highest_NQR_line_MHz": 18.4}, "O1": {"Vzz_1e21_V_per_m2": 12.4, "asymmetry": 0.33, "isotope": "17O", "quadrupole_coupling_size_MHz": 7.66, "highest_NQR_line_MHz": 2.25}, "O2": {"Vzz_1e21_V_per_m2": 12.6, "asymmetry": 0.32, "isotope": "17O", "quadrupole_coupling_size_MHz": 7.81, "highest_NQR_line_MHz": 2.3}, "O3": {"Vzz_1e21_V_per_m2": 13.2, "asymmetry": 0.31, "isotope": "17O", "quadrupole_coupling_size_MHz": 8.18, "highest_NQR_line_MHz": 2.41}, "O4": {"Vzz_1e21_V_per_m2": 12.7, "asymmetry": 0.28, "isotope": "17O", "quadrupole_coupling_size_MHz": 7.85, "highest_NQR_line_MHz": 2.32}, "O5": {"Vzz_1e21_V_per_m2": 12.9, "asymmetry": 0.29, "isotope": "17O", "quadrupole_coupling_size_MHz": 8.01, "highest_NQR_line_MHz": 2.36}, "O6": {"Vzz_1e21_V_per_m2": 12.3, "asymmetry": 0.3, "isotope": "17O", "quadrupole_coupling_size_MHz": 7.6, "highest_NQR_line_MHz": 2.24}}}, "structure": {"cell": {"a": 13.477, "b": 8.309, "c": 12.817, "beta": 105.93}, "sites": [["N", "8f", 0.1903, 0.0529, 0.0237], ["H", "8f", 0.1309, 0.0976, 0.0514], ["H", "8f", 0.1626, 0.0418, 0.4722], ["H", "8f", 0.1711, 0.21, 0.8922], ["H", "8f", 0.2039, 0.3772, 0.0598], ["H", "8f", 0.247, 0.0067, 0.0885], ["Zn", "4e", 0, 0.9935, 0.25], ["Zn", "8f", 0.0396, 0.377, 0.405], ["C", "8f", 0.2323, 0.1773, 0.9642], ["S", "8f", 0.0683, 0.289, 0.6321], ["S", "8f", 0.165, 0.2454, 0.2618], ["O", "8f", 0.0238, 0.117, 0.6253], ["O", "8f", 0.0285, 0.391, 0.9201], ["O", "8f", 0.0837, 0.2464, 0.15], ["O", "8f", 0.1258, 0.2906, 0.5436], ["O", "8f", 0.1283, 0.1068, 0.3222], ["O", "8f", 0.142, 0.3972, 0.3192]], "relaxed_in": "r²SCAN+rVV10", "starting_structure": "a measured one from the Crystallography Open Database"}, "ground_state": {"method": "r²SCAN+rVV10", "program": "dft", "energy_above_hull_meV_per_atom": 151, "magnetic_order": "none"}, "notes_on_the_results": {"notes": ["Among the atoms of N, Vzz lies along 2 different directions.", "By Löwdin's projections, N's p orbital along the axis of Vzz holds 1.26 electrons, and the two across it 1.41 each on average. These counts move charge from anions to cations, so they compare only between sites with like neighbours, and to about 0.03 electron. In our tests an imbalance of under 0.2 electron followed the gradient poorly."]}, "run_times": {"this_property": ["r²SCAN+rVV10 single point with electric field gradients (66 atoms, 64 k-points): 37 s on 16 vCPUs (AMD EPYC).", "r²SCAN+rVV10 single point (66 atoms, 64 k-points): 55 s on 16 vCPUs (AMD EPYC).", "Together these used 25 vCPU-minutes."]}}